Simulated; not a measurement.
{"formula": "Cs3RbTc2O8", "space_group": "C2/m", "property": "a calculation that gave no result", "of": {"calculation": "magnetocrystalline anisotropy", "settings": {"functional": "r2SCAN", "self-consistent": false}}, "method": {"name": "magnetocrystalline anisotropy, for the crystal as relaxed in r²SCAN", "program": "dft"}, "notes": ["The remaining notes are on the crystal's structure and ground state.", "r²SCAN can choose the wrong magnetic order, or give one to a crystal that really has none."], "caution": "The crystal's structure or ground state is in some doubt; see the notes after the results.", "structure": {"cell": {"a": 11.264, "b": 6.538, "c": 8.482, "beta": 90.3}, "sites": [["Cs", "2a", 0, 0, 0], ["Cs", "4i", 0.3344, 0, 0.3372], ["Rb", "2c", 0, 0, 0.5], ["Tc", "4i", 0.3324, 0, 0.7925], ["O", "4i", 0.1839, 0, 0.7197], ["O", "4i", 0.3238, 0, 0.998], ["O", "8j", 0.0933, 0.2851, 0.2881]], "relaxed_in": "r²SCAN", "starting_structure": "a calculated one from the Alexandria database"}, "ground_state": {"method": "r²SCAN", "program": "dft", "energy_above_hull_meV_per_atom": 7, "magnetic_order": "ferromagnetic", "kind_of_order_is_decided_in_this_method": false}, "notes_on_the_results": {"notes": ["The anisotropy is not settled, since second variation couldn't be solved, and self-consistent runs alone aren't made for an order of so low a symmetry. The finest k-mesh has 48 points, with a smearing of 0.05 eV.", "The remaining notes are on the crystal's structure and ground state.", "The crystal's relaxation began in space group P-3m1 with 14 atoms in the primitive cell, and didn't keep that symmetry.", "The magnetic order is undecided, since the lowest states are too close to rank with confidence.", "Without a U, the gap in r²SCAN of a compound with moments on an open d shell can be several times too narrow."]}, "run_times": {"this_calculation": ["r²SCAN single point with force-theorem magnetic anisotropy, stopped by an error (14 atoms, 48 k-points, spin-polarised): 43 s on 16 vCPUs (Intel Xeon).", "r²SCAN single point (14 atoms, 48 k-points, spin-polarised): 77 s on 4 vCPUs (Intel Xeon).", "pymatgen, Ewald sums of magnetic dipoles: 1 s on 4 vCPUs (Intel Xeon).", "Together these used 17 vCPU-minutes."]}}